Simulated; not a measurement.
{"subject": "Diffusion of one Ag adatom on W(211)", "series": ["Adatoms on W(211), in which the adatom changes", "Ag adatoms on metals' bcc (211) faces, in which the substrate's metal changes"], "substrate": "The cell has W₈₄ and one adatom, in 10.93 × 13.38 Å at 90°, and is 23.1 Å high. It was cut from the bcc crystal (a = 3.154 Å in PBEsol), with close-packed rows along x, and its lowest 36 atoms are held. The clean slab was relaxed in each semilocal method, also from one random shake, which found nothing lower by over 0.02 eV. No other reconstruction was tried, whatever the real face does.", "method": {"PBEsol": "Plane-wave PAW in the DFT code, with a cutoff of 420 eV (the middle of a smooth one), 3 × 3 k-points centred on Γ, Gaussian smearing of 0.15 eV extrapolated to zero, and a dipole correction. Sites and saddles were run without spin, unless a test of each found a lower magnetic state. Each site and saddle is converged to 0.03 eV/Å on DFT's own forces, and each saddle's DFT curvature along its path is negative or nearly zero, unless a doubt says otherwise. Forces had an SCF tolerance of 1e-6 eV an atom, which is looser than the default. Each energy had the default, and the program's search for lower electronic states. In a magnetic slab that search keeps the order of the slab's moments.", "r²SCAN+rVV10": "Converged in the same way at its own lattice constant (+0.2%), with a cutoff of 450 eV. Its points began at PBEsol's, and it had no search of its own for other sites or paths.", "RPBE": "Converged in the same way at its own lattice constant (+1.4%), with a cutoff of 420 eV. Its points began at PBEsol's, and it had no search of its own for other sites or paths.", "search": "The learned potential PET-MAD-S v1.6.0 and then PET-OMat-S v1.0.0, corrected to this case's 25 PBEsol points, proposed the structures. From 9 unlike places it found 2 sites and traced 3 paths between sites, and 3 exchanges with one surface atom, of which DFT followed the lowest if it came within about 0.6 eV of the hops. Every energy here is DFT's, but which sites a saddle joins, and the stability of each point in other directions, rest on that corrected potential. An exchange that DFT didn't follow can still end far below the adatom's lowest site.", "left_out": "The energies have no zero-point or thermal part, and no spin–orbit coupling. The cell is neutral, and the surface has no defects but those named."}, "known_errors": ["Against 87 measured barriers on flat faces, mostly of metals, r²SCAN+rVV10's median error is 26% (0.08 eV), more often too high than too low, which misses our mark of 20%. Between cases that share an adatom or a substrate and differ by over 0.1 eV, it has the right order in 169 of 186 pairs, with a mean error of 47% of the mean difference. The measurements have errors too, and those of different laboratories sometimes differ severalfold. On the 67 that all three have, the median errors are 25% in r²SCAN+rVV10, 26% in PBEsol and 19% in RPBE.", "Against 26 measured adsorption energies of metal atoms, nearly all on metals, r²SCAN+rVV10's median error is 26% (0.53 eV; always guessing the measured median gives 15%), and it binds too strongly in 21. That misses our mark of 10%.", "A harder search from other starts, begun on another potential, was made for 24 random cases of this sort. It changed none of 31 barriers by over 0.03 eV, and 2 more had a value in only one of the searches. Rearranged structures are only met by chance, and it met one over 0.1 eV below the usual search's lowest in 1 of those cases. In one its lowest site was 1.6 eV (20%) higher.", "In 15 random cases on flat metals, two more layers with a finer k-mesh and more vacuum changed barriers by a mean of 0.01 eV (2% of their mean size) and at most 0.03 eV, and adsorption energies by a mean of 0.04 eV (1% or less of their mean size) and at most 0.14 eV. In 1 case the larger cell gave no barrier. In one more the two cells' lowest sites were unlike structures, 2.8 eV apart.", "In 11 random cases on flat metals, a wider cell changed barriers by a mean of 0.01 eV (3% of their mean size) and at most 0.07 eV, and adsorption energies by a mean of 0.04 eV (1% of their mean size) and at most 0.11 eV. In one more the two cells' lowest sites were unlike structures, 1.1 eV apart."], "meanings": "An adsorption energy is from the clean slab and the free atom, and is negative where the atom binds. A barrier for hopping is the highest saddle on the lowest route that was found from the adatom's lowest site to a copy of it, less that site's energy. A structure counts as rearranged, and not as a site, if an atom of the slab has left its place, or if the adatom lies over 2 Å below where it would touch the slab from above (by covalent radii).", "doubts": ["Some of these results are doubtful; see the notes after them."], "energies_eV": {"barrier for hopping, in the easiest direction": {"PBEsol": 0.256, "r²SCAN+rVV10": 0.248, "RPBE": 0.208}, "barrier for hopping, in any other direction": {"PBEsol": 0.744, "r²SCAN+rVV10": 0.696, "RPBE": 0.455}, "adsorption energy": {"PBEsol": -3.465, "r²SCAN+rVV10": -3.473, "RPBE": -2.518}}, "agreement_between_methods": ["The barrier for hopping spans 0.048 eV among these 3 methods, or 20% of their mean size.", "The adsorption energy spans 0.955 eV among these 3 methods, or 30% of their mean size.", "They agree on the sign of each energy that more than one of them gives."], "rates_per_second": {"about": "At 25, 100, 250 and 400 °C, for crossing one copy of that saddle from the site that its barrier counts from, by transition-state theory with no tunnelling or recrossing. Every method takes PBEsol's prefactors, which treat the adatom alone, on a held slab, as a quantum harmonic oscillator. The prefactors haven't been checked against measurements, and an error of 0.1 eV in a barrier changes a rate 49-fold at 25 °C and 5.6-fold at 400 °C.", "hopping, in the easiest direction": {"prefactor": "9.9e11, 9.9e11, 9.9e11, 9.9e11 (from vibrations of 1.3, 2.2 and 4.0 THz at the site, and 3.0 and 3.9 THz across the saddle)", "PBEsol": "4.6e7, 3.4e8, 3.4e9, 1.2e10", "r²SCAN+rVV10": "6.3e7, 4.4e8, 4.0e9, 1.4e10", "RPBE": "3.0e8, 1.5e9, 9.8e9, 2.7e10", "fastest_over_slowest": "6.5, 4.4, 2.9, 2.3"}, "hopping, in any other direction": {"prefactor": "1.3e12, 1.3e12, 1.3e12, 1.3e12 (from vibrations of 1.3, 2.2 and 4.0 THz at the site, and 2.1 and 4.1 THz across the saddle)", "PBEsol": "3.5e-1, 1.2e2, 8.8e4, 3.5e6", "r²SCAN+rVV10": "2.2e0, 5.2e2, 2.6e5, 8.0e6", "RPBE": "2.7e4, 9.3e5, 5.4e7, 5.1e8", "fastest_over_slowest": "7.7e4, 8.0e3, 6.1e2, 1.5e2"}}, "routes_in_PBEsol": {"barrier for hopping, in the easiest direction": "The route runs along the close-packed rows. On the corrected potential the route has 1 move, of 2.7 Å, and advances by (-2.7, 0.0) Å.", "barrier for hopping, in any other direction": "The route runs across the close-packed rows. On the corrected potential the route has 2 moves, of 3.3 and 3.6 Å, and advances by (0.0, -4.5) Å."}, "sites_and_saddles_in_PBEsol": {"lowest site": {"nearest_neighbours_A": "1 W at 2.69, 2 W at 2.90, 2 W at 3.08", "height_over_the_clean_slab's_outermost_atom_A": 1.46, "most_displaced_atom_of_the_slab": "W, by 0.06 Å", "adatom's_Bader_charge_e": -0.29, "adatom's_Hirshfeld_moment_muB": 0.0, "change_in_the_work_function_eV": -0.01, "atoms_around_the_adatom_A": "Ag 0.00 0.00 0.00; W 0.64 0.00 -2.61; W -1.12 2.24 -1.45; W -1.12 -2.24 -1.45; W 1.60 2.20 -1.44; W 1.60 -2.21 -1.44; W -2.11 0.00 -2.54"}, "saddle of the hop in the easiest direction": {"energy_over_the_lowest_site_eV": 0.256, "nearest_neighbours_A": "2 W at 2.75, 1 W at 2.77, 1 W at 3.24", "height_over_the_clean_slab's_outermost_atom_A": 1.54, "most_displaced_atom_of_the_slab": "W, by 0.04 Å", "adatom's_Bader_charge_e": -0.24, "adatom's_Hirshfeld_moment_muB": 0.0, "change_in_the_work_function_eV": -0.03, "adatom's_rough_share_of_the_motion_along_the_path": 0.98, "atoms_around_the_adatom_A": "Ag 0.00 0.00 0.00; W 0.16 -2.27 -1.54; W 0.16 2.27 -1.54; W -0.86 0.00 -2.64; W 1.90 0.00 -2.63; W -2.56 -2.23 -1.52; W -2.56 2.23 -1.52; W 2.87 -2.23 -1.53; W 2.87 2.23 -1.53"}, "saddle of the hop in another direction": {"energy_over_the_lowest_site_eV": 0.744, "nearest_neighbours_A": "2 W at 2.69", "height_over_the_clean_slab's_outermost_atom_A": 2.35, "most_displaced_atom_of_the_slab": "W, by 0.04 Å", "adatom's_Bader_charge_e": -0.26, "adatom's_Hirshfeld_moment_muB": 0.0, "change_in_the_work_function_eV": -0.15, "adatom's_rough_share_of_the_motion_along_the_path": 1.0, "atoms_around_the_adatom_A": "Ag 0.00 0.00 0.00; W 1.38 0.00 -2.31; W -1.37 0.00 -2.32; W 0.38 2.22 -3.45; W 0.38 -2.22 -3.45; W 4.07 0.00 -2.35; W -4.08 0.00 -2.34; W -2.36 2.23 -3.45; W -2.36 -2.23 -3.45"}}, "clean_surface": {"work_function_eV": {"PBEsol": 4.35, "r²SCAN+rVV10": 4.4, "RPBE": 4.12}, "top_layer's_d_band_centre_from_the_Fermi_level_eV": {"PBEsol": {"W": -0.02}}, "largest_Hirshfeld_moment_of_an_atom_muB": {"PBEsol": 0.0, "r²SCAN+rVV10": 0.44, "RPBE": 0.0}}, "free_atom": {"moment_muB": {"PBEsol": 1.0, "r²SCAN+rVV10": 1.0, "RPBE": 1.0}}, "notes_on_the_results": {"doubts": ["The search in PBEsol ended with a site or path that DFT hadn't converged and that might change a barrier.", "For the saddle of the hop in another direction and clean slab, the program warned in r²SCAN+rVV10 that it couldn't confirm the electronic state as the lowest.", "The clean slab is magnetic in r²SCAN+rVV10 (up to 0.44 μB on an atom), but not in PBEsol and RPBE. That magnetism may be an error of the functional, which its values then carry."]}, "run_times": ["r²SCAN+rVV10 relaxation of a bulk metal in the DFT code (1 atoms): 9 s on 8 vCPUs (AMD EPYC).", "r²SCAN+rVV10 relaxation of a clean slab (84 atoms): 4,214 s on 16 vCPUs (AMD EPYC).", "PBEsol relaxation of a bulk metal in the DFT code (1 atoms): 8 s on 8 vCPUs (AMD EPYC).", "PBEsol relaxation of a clean slab, 2 runs (84 atoms): 179 to 301 s each on 16 vCPUs (AMD EPYC).", "search for sites and paths on the learned potential PET-MAD-S v1.6.0 (85 atoms): 189 s on 8 vCPUs (Intel Xeon).", "PBEsol single points that steer the search in the DFT code, 2 runs (85 atoms): 18 to 21 s each on one H100.", "search for sites and paths on the learned potential PET-OMat-S v1.0.0, corrected to the DFT points so far, 4 runs (85 atoms): 123 to 297 s each on 8 vCPUs (AMD EPYC, Intel Xeon).", "PBEsol points that settle a minimum, and its search for lower states, in the DFT code, 2 runs (85 atoms): 33 to 37 s each on one H100.", "PBEsol points that settle a saddle, and its search for lower states, in the DFT code, 3 runs (85 atoms): 35 to 180 s each on one H100.", "PBEsol single point of a clean slab, with the search for lower states, in the DFT code (84 atoms): 324 s on 16 vCPUs (AMD EPYC).", "PBEsol states of a free atom in the DFT code (1 atoms): 9 s on 8 vCPUs (AMD EPYC).", "PBEsol single points for the adatom's vibrations in the DFT code, 3 runs (85 atoms): 23 to 35 s each on one H100.", "r²SCAN+rVV10 single point of a clean slab, with the search for lower states, in the DFT code (84 atoms): 3,521 s on 16 vCPUs (AMD EPYC).", "r²SCAN+rVV10 states of a free atom in the DFT code (1 atoms): 28 s on 8 vCPUs (AMD EPYC).", "r²SCAN+rVV10 points that settle a minimum, and its search for lower states, in the DFT code (85 atoms): 181 s on one H100.", "r²SCAN+rVV10 points that settle a saddle, and its search for lower states, in the DFT code, 2 runs (85 atoms): 128 to 174 s each on one H100.", "RPBE relaxation of a bulk metal in the DFT code (1 atoms): 7 s on 8 vCPUs (AMD EPYC).", "RPBE relaxation of a clean slab, 2 runs (84 atoms): 270 to 388 s each on 16 vCPUs (AMD EPYC).", "RPBE single point of a clean slab, with the search for lower states, in the DFT code (84 atoms): 469 s on 16 vCPUs (AMD EPYC).", "RPBE states of a free atom in the DFT code (1 atoms): 10 s on 8 vCPUs (AMD EPYC).", "RPBE points that settle a minimum, and its search for lower states, in the DFT code (85 atoms): 40 s on one H100.", "RPBE points that settle a saddle, and its search for lower states, in the DFT code, 2 runs (85 atoms): 41 to 44 s each on one H100."]}